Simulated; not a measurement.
{"material": "amorphous SiO₂/largely crystalline HfO₂ with an oxide layer of 75% Y and 25% Ta", "family": "dipole layers between amorphous silica and largely crystalline hafnia", "design": {"dopant": "Y", "codopant": "Ta", "share": 25}, "added_cations_1e14_per_cm2": {"Ta": 1.81, "Y": 5.44}, "method": "Learned potentials made this structure. NEP89 quenched the two films, and PET-MAD relaxed them, and then, with every mass set to 25 u, melted the middle of the stack at 5000 K, held it at 3200 K for 4.5 ps, cooled it to 1400 K in 9 ps and then to 100 K, and relaxed it. r²SCAN at 500 eV (PAW, Γ point, dipole correction) then relaxed it for up to 12 steps, towards 0.12 eV/Å. Atoms tagged 0 stayed where the potentials put them, and those tagged 2 moved as one body. The undoped stacks' and crystalline oxides' values were calculated beforehand in the DFT code, with the same PAW files. A threshold shift is the vacuum step of a blank, which is the same stack with a layer of HfO₂, less this stack's.", "check_against_measurements": "This method missed its check: for six elements, differences between mean shifts were 0.32 V off, where 0.25 was allowed and predicting no change gives 0.44. That supports a large change's direction, and not its size. The other quantities are unchecked. Measured with Y alone, in other stacks: −0.14 V for 0.1 nm of its oxide, and −0.22 V for 0.7 nm (Zheng et al., IEEE Transactions on Electron Devices, 2022).", "limits": "There is no silicon channel, gate metal or fixed charge, and the layer was put at the interface by hand. The potentials have no explicit long-range electrostatics. PET-MAD's energies favour large dipoles more than r²SCAN's do, so it probably exaggerates differences between layers. The slab's free faces can set its gap. The melt's height is fixed by an assumed volume for each oxide, which the added thickness mostly repeats.", "note": "This is one small glass. Its step scatters from glass to glass by 0.6 to 1.2 V, depending on the layer, so only the mean of many is a prediction. A state's shares are as the DFT code divides it among the atoms, and another division would give other shares.", "zero_of_the_shifts": "The blank only adds HfO₂ to HfO₂, which should shift nothing, yet its vacuum step lies 0.26 ± 0.05 V from that of the stack with no layer, for an unknown cause. So the zero of these shifts is unsure by about that much, and those from the blank were mostly more negative than the measured ones. This layer's mean shift is negative from the blank and positive from the stack with no layer, so the calculation doesn't show which way it moves a threshold.", "threshold_shift_of_all_cells_V": {"mean": -0.205, "standard_error": 0.072, "cells": 128, "mean_from_the_stack_with_no_layer": 0.06}, "r2SCAN": {"vacuum_step_hafnia_less_silica_eV": -1.102, "slab_gap_eV": 4.043, "highest_filled_state_shares": {"O": 0.95, "Si": 0.02, "Hf": 0.01, "Y": 0.03, "Ta": 0.0}, "lowest_empty_state_shares": {"O": 0.37, "Si": 0.01, "Hf": 0.06, "Y": 0.03, "Ta": 0.53}, "threshold_shift_V": -0.36, "largest_force_left_eV_per_angstrom": 0.106, "dopants": {"Ta": {"effective_coordination_number": 4.68, "oxygen_bond_angstrom": 1.924, "share_of_its_oxygens_on_Si": 0.22, "share_of_its_oxygens_on_Hf": 0.56}, "Y": {"effective_coordination_number": 5.09, "oxygen_bond_angstrom": 2.243, "share_of_its_oxygens_on_Si": 0.5, "share_of_its_oxygens_on_Hf": 0.42}}, "Si_O_Si_bridges": 42, "oxygens_on_one_Si": 12, "O_O_bonds": 0}, "structure_from_the_learned_potentials": {"cell_angstrom": [10.5, 10.5, 29.0], "elements": "O Si O O O O O O O O O O O Si Si Si O O Si Si O O O O Si Si O Si Si O Si O Si O O O O Si O Si Si O O O Si O O O O O Si O O O O O O O Si O Si O Si O O Si Si Si Si O O O Hf O O Hf Hf O O O O O O O O O O O O Hf O O O Hf O Hf O O O O O O Hf O Hf O O Hf Hf Hf O O Hf O O O Hf Hf O O O O Hf O Hf Hf O Hf O Hf O Hf O O Hf Hf O O O Hf O O O Hf O Y Y Y O Y Ta O Y Y O O O O Ta O O O O O O O", "tags": "0110011100010000110011011111000110010011100000101001011000011110001100111112112222211121222111121121222111221121222211221121212211222112221112121111111111111111111111", "positions_angstrom": [[9.02, 7.674, 6.024], [9.006, 8.523, 12.2], [2.838, 7.401, 10.757], [6.569, 7.898, 8.634], [5.704, 0.952, 7.676], [2.573, 9.312, 12.555], [8.557, 7.566, 13.487], [2.655, 1.883, 9.506], [7.184, 9.766, 6.086], [5.627, 4.313, 5.458], [6.888, 3.154, 7.343], [2.903, 4.734, 9.761], [9.786, 10.264, 5.984], [10.114, 6.482, 6.362], [3.222, 9.884, 6.304], [6.782, 3.162, 5.715], [10.433, 9.74, 16.828], [1.669, 7.424, 14.195], [4.653, 4.762, 6.724], [9.652, 3.538, 5.999], [4.973, 6.322, 9.905], [0.638, 9.832, 14.344], [3.261, 10.345, 7.856], [5.815, 2.613, 9.707], [6.639, 4.327, 13.33], [3.291, 6.342, 9.601], [1.873, 9.826, 10.074], [1.247, 8.744, 13.306], [9.175, 4.836, 8.621], [6.327, 1.685, 5.224], [5.993, 0.391, 6.152], [6.886, 10.046, 10.118], [2.924, 9.001, 10.997], [0.166, 2.249, 5.857], [3.303, 5.57, 6.299], [10.274, 5.085, 12.496], [5.41, 5.811, 7.69], [2.508, 6.942, 6.716], [6.039, 8.967, 12.55], [5.536, 2.52, 11.26], [7.725, 8.854, 9.368], [2.224, 7.022, 8.309], [3.272, 8.268, 6.224], [9.987, 6.098, 7.954], [8.67, 9.215, 6.515], [1.891, 0.118, 5.683], [8.51, 8.186, 10.661], [4.352, 3.371, 7.56], [5.777, 1.045, 11.955], [10.084, 5.055, 5.552], [0.534, 0.724, 6.386], [9.791, 4.323, 10.012], [1.067, 7.062, 6.005], [9.533, 2.545, 12.051], [4.211, 7.057, 15.118], [8.748, 9.251, 8.136], [8.274, 3.358, 5.143], [9.363, 3.619, 7.582], [5.638, 2.512, 8.149], [3.975, 2.933, 11.537], [5.798, 9.943, 11.342], [5.433, 3.587, 14.161], [10.317, 3.841, 11.498], [4.597, 10.316, 5.584], [0.81, 0.624, 8.016], [6.348, 6.304, 8.89], [2.69, 3.239, 10.441], [2.743, 7.556, 15.436], [2.168, 0.381, 8.906], [7.698, 5.417, 8.885], [0.147, 8.358, 12.191], [1.382, 3.32, 11.334], [0.133, 7.684, 17.8], [7.315, 6.099, 19.245], [6.958, 9.262, 20.211], [1.793, 0.881, 23.424], [1.591, 10.4, 19.7], [0.099, 8.879, 20.206], [3.542, 7.279, 23.856], [3.542, 10.086, 23.797], [7.041, 10.088, 23.805], [7.044, 2.03, 23.855], [3.542, 4.837, 23.802], [6.909, 2.371, 16.547], [7.064, 3.768, 20.25], [5.288, 8.924, 18.029], [8.782, 4.884, 21.848], [1.964, 3.67, 18.049], [8.791, 7.605, 22.041], [8.792, 0.883, 23.427], [5.291, 10.132, 21.843], [7.918, 0.45, 18.189], [3.662, 3.096, 16.131], [5.157, 10.169, 19.71], [10.372, 0.795, 19.347], [1.793, 6.131, 23.429], [6.917, 6.206, 16.14], [5.2, 0.483, 15.012], [8.781, 10.132, 21.843], [0.028, 3.734, 20.279], [7.04, 4.839, 23.81], [5.291, 4.883, 21.848], [5.294, 0.882, 23.428], [5.21, 1.011, 18.166], [5.513, 5.014, 19.72], [3.657, 8.884, 20.143], [3.542, 2.027, 23.855], [0.043, 3.468, 22.329], [8.792, 1.934, 17.189], [1.665, 4.828, 19.719], [1.79, 4.879, 21.846], [3.531, 3.729, 20.172], [3.544, 8.717, 22.326], [1.793, 2.353, 22.037], [5.292, 7.604, 22.043], [1.79, 10.128, 21.842], [3.512, 7.696, 18.407], [8.826, 4.733, 19.619], [0.04, 10.087, 23.794], [0.043, 7.279, 23.855], [2.934, 6.345, 19.658], [8.727, 8.253, 18.341], [0.043, 8.716, 22.325], [2.315, 1.012, 17.603], [7.042, 3.473, 22.332], [8.876, 9.874, 19.653], [7.044, 7.281, 23.857], [3.543, 3.468, 22.328], [7.993, 4.001, 14.18], [3.709, 2.385, 18.518], [0.044, 2.028, 23.854], [8.791, 6.134, 23.432], [5.295, 2.355, 22.043], [9.902, 7.194, 16.052], [6.851, 7.454, 17.677], [5.293, 6.132, 23.433], [8.792, 2.356, 22.041], [0.041, 4.838, 23.8], [2.797, 9.206, 15.756], [6.348, 0.335, 16.547], [0.059, 6.002, 18.973], [1.792, 7.602, 22.039], [3.405, 0.973, 19.962], [7.042, 8.722, 22.329], [2.207, 6.951, 16.868], [9.64, 5.604, 14.404], [9.066, 9.177, 15.139], [4.032, 1.922, 14.141], [0.917, 4.458, 15.3], [6.119, 7.579, 14.213], [1.501, 0.034, 16.156], [8.669, 10.006, 12.798], [5.854, 4.236, 16.275], [8.172, 1.591, 13.249], [1.815, 8.965, 18.288], [2.05, 1.522, 14.931], [5.096, 6.393, 18.196], [0.166, 1.917, 16.42], [1.671, 3.109, 16.209], [7.021, 8.886, 16.03], [4.349, 9.688, 10.661], [6.334, 5.832, 13.034], [8.851, 3.745, 17.942], [5.205, 3.74, 18.274], [6.708, 3.37, 11.973], [8.313, 0.754, 15.389]]}, "structure_after_r2SCAN": {"cell_angstrom": [10.5, 10.5, 29.0], "elements": "O Si O O O O O O O O O O O Si Si Si O O Si Si O O O O Si Si O Si Si O Si O Si O O O O Si O Si Si O O O Si O O O O O Si O O O O O O O Si O Si O Si O O Si Si Si Si O O O Hf O O Hf Hf O O O O O O O O O O O O Hf O O O Hf O Hf O O O O O O Hf O Hf O O Hf Hf Hf O O Hf O O O Hf Hf O O O O Hf O Hf Hf O Hf O Hf O Hf O O Hf Hf O O O Hf O O O Hf O Y Y Y O Y Ta O Y Y O O O O Ta O O O O O O O", "tags": "0110011100010000110011011111000110010011100000101001011000011110001100111112112222211121222111121121222111221121222211221121212211222112221112121111111111111111111111", "positions_angstrom": [[9.02, 7.674, 6.024], [8.91, 8.611, 12.139], [2.816, 7.383, 10.763], [6.569, 7.898, 8.634], [5.704, 0.952, 7.676], [2.475, 9.315, 12.508], [8.443, 7.707, 13.441], [2.599, 1.887, 9.532], [7.184, 9.766, 6.086], [5.627, 4.313, 5.458], [6.888, 3.154, 7.343], [2.883, 4.733, 9.735], [9.786, 10.264, 5.984], [10.114, 6.482, 6.362], [3.222, 9.884, 6.304], [6.782, 3.162, 5.715], [10.223, 9.89, 16.699], [1.5, 7.445, 14.097], [4.653, 4.762, 6.724], [9.652, 3.538, 5.999], [4.96, 6.318, 9.9], [0.463, 9.86, 14.23], [3.261, 10.345, 7.856], [5.786, 2.685, 9.703], [6.525, 4.394, 13.322], [3.281, 6.342, 9.597], [1.813, 9.802, 10.032], [1.113, 8.768, 13.216], [9.175, 4.836, 8.621], [6.327, 1.685, 5.224], [5.993, 0.391, 6.152], [6.827, 10.08, 10.004], [2.859, 8.989, 10.965], [0.166, 2.249, 5.857], [3.303, 5.57, 6.299], [10.12, 5.154, 12.493], [5.41, 5.811, 7.69], [2.508, 6.942, 6.716], [5.991, 8.956, 12.392], [5.446, 2.501, 11.229], [7.696, 8.874, 9.333], [2.224, 7.022, 8.309], [3.272, 8.268, 6.224], [9.987, 6.098, 7.954], [8.67, 9.215, 6.515], [1.891, 0.118, 5.683], [8.427, 8.205, 10.629], [4.352, 3.371, 7.56], [5.725, 1.018, 11.816], [10.084, 5.055, 5.552], [0.534, 0.724, 6.386], [9.824, 4.355, 9.993], [1.067, 7.062, 6.005], [9.491, 2.588, 11.971], [4.043, 7.057, 14.941], [8.748, 9.251, 8.136], [8.274, 3.358, 5.143], [9.363, 3.619, 7.582], [5.638, 2.512, 8.149], [3.897, 2.93, 11.531], [5.732, 9.952, 11.213], [5.157, 3.956, 14.099], [10.27, 3.913, 11.509], [4.597, 10.316, 5.584], [0.81, 0.624, 8.016], [6.348, 6.304, 8.89], [2.621, 3.263, 10.436], [2.585, 7.57, 15.318], [2.168, 0.381, 8.906], [7.698, 5.417, 8.885], [0.038, 8.41, 12.078], [1.364, 3.421, 11.398], [-0.172, 7.863, 17.709], [6.942, 6.306, 19.099], [6.652, 9.456, 20.024], [1.451, 1.034, 23.236], [1.299, 10.495, 19.523], [-0.249, 8.998, 19.973], [3.2, 7.433, 23.667], [3.2, 10.24, 23.608], [6.699, 10.242, 23.616], [6.702, 2.183, 23.666], [3.201, 4.991, 23.613], [6.498, 2.592, 16.341], [6.734, 3.951, 20.07], [4.97, 8.89, 17.947], [8.441, 5.037, 21.66], [1.614, 3.741, 17.947], [8.45, 7.759, 21.852], [8.45, 1.037, 23.238], [4.949, 10.285, 21.654], [7.629, 0.713, 17.994], [3.312, 3.269, 16.025], [4.826, 10.258, 19.517], [10.111, 0.944, 19.276], [1.451, 6.285, 23.24], [6.774, 6.343, 15.91], [4.89, 0.78, 14.736], [8.44, 10.286, 21.654], [-0.31, 3.919, 20.084], [6.699, 4.993, 23.621], [4.95, 5.037, 21.659], [4.952, 1.036, 23.239], [4.84, 1.038, 17.911], [5.099, 5.178, 19.527], [3.322, 8.979, 19.979], [3.201, 2.181, 23.666], [-0.298, 3.622, 22.14], [8.383, 2.228, 16.953], [1.358, 4.963, 19.565], [1.448, 5.033, 21.657], [3.161, 3.771, 20.02], [3.203, 8.871, 22.137], [1.452, 2.506, 21.848], [4.951, 7.758, 21.854], [1.448, 10.282, 21.653], [3.268, 7.726, 18.265], [8.456, 4.929, 19.471], [-0.301, 10.241, 23.605], [-0.298, 7.433, 23.666], [2.986, 6.272, 19.544], [8.4, 8.456, 18.126], [-0.299, 8.87, 22.136], [1.977, 1.094, 17.473], [6.701, 3.626, 22.143], [8.555, 10.093, 19.453], [6.702, 7.435, 23.668], [3.202, 3.622, 22.14], [7.851, 3.942, 14.149], [3.38, 2.473, 18.375], [-0.297, 2.182, 23.665], [8.45, 6.287, 23.243], [4.953, 2.509, 21.854], [9.663, 7.341, 15.952], [6.574, 7.587, 17.46], [4.952, 6.286, 23.244], [8.451, 2.51, 21.852], [-0.3, 4.991, 23.611], [2.627, 9.229, 15.648], [6.03, 0.56, 16.267], [-0.16, 6.195, 18.857], [1.451, 7.756, 21.85], [3.118, 1.058, 19.801], [6.7, 8.876, 22.14], [2.05, 6.956, 16.736], [9.327, 5.721, 14.351], [8.814, 9.323, 15.062], [3.702, 2.288, 14.03], [0.603, 4.599, 15.231], [5.967, 7.599, 14.041], [1.321, 0.069, 15.985], [8.569, 10.103, 12.69], [5.39, 4.563, 16.23], [8.052, 1.692, 13.11], [1.575, 8.99, 18.144], [1.778, 1.619, 14.84], [4.831, 6.364, 17.77], [-0.216, 2.072, 16.254], [1.295, 3.212, 16.115], [6.685, 9.056, 15.839], [4.268, 9.685, 10.573], [6.5, 5.894, 12.87], [8.488, 4.024, 17.745], [4.895, 3.785, 18.187], [6.556, 3.323, 12.046], [7.972, 0.902, 15.234]]}, "run_times": ["melt and quench of 2 cells with the learned potential PET-MAD, 64 runs (166 atoms): 3,038 to 5,411 s each on 4 vCPUs (AMD EPYC).", "r²SCAN relaxation, 128 runs (166 atoms): 117 to 782 s each on 16 vCPUs (AMD EPYC, Intel Xeon).", "HSE06 single point, 4 runs (166 atoms): 373 to 841 s each on 16 vCPUs (AMD EPYC, Intel Xeon)."]}